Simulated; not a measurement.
{"formula": "BaMnFeF7", "space_group": "P2_1/c", "property": "band gap and magnetic moments under pressure", "method": {"name": "r²SCAN+U (U = 1.7 eV on Mn and 2.5 eV on Fe), from cells of slightly less and more volume with the shape and atoms relaxed, at 0 K", "program": "dft", "known_error": "In our tests of r²SCAN on nine mostly stiff crystals without moments, the gap's dE/d ln V was on average 1.0 eV from the measured one and its dE/dP 7 meV per GPa, though a soft crystal's error per GPa can be many times that, and those tests say nothing of a magnet's slopes."}, "notes": ["The remaining notes are on the crystal's structure and ground state.", "In our tests on five chlorides and bromides, the gap in r²SCAN with a U was up to 1.5 eV too narrow. We have tested no fluoride, whose gap may be several eV too narrow.", "r²SCAN+U can choose the wrong magnetic order, or give one to a crystal that really has none."], "values": {"gap_slope_with_pressure_meV_per_GPa": -31.3, "gap_slope_with_log_volume_eV": 1.77, "least_direct_gap_slope_with_log_volume_eV": 1.71, "log_moment_slope_with_log_volume": 0.04, "hydrostatic_bulk_modulus_GPa": 56.5}, "structure": {"cell": {"a": 5.513, "b": 10.99, "c": 9.16, "beta": 94.55}, "sites": [["Ba", "4e", 0.2277, 0.1678, 0.0411], ["Mn", "4e", 0.188, 0.5642, 0.1197], ["Fe", "4e", 0.3058, 0.6214, 0.7349], ["F", "4e", 0.013, 0.5185, 0.7176], ["F", "4e", 0.0988, 0.735, 0.2129], ["F", "4e", 0.1423, 0.1, 0.5076], ["F", "4e", 0.2871, 0.5961, 0.5235], ["F", "4e", 0.3433, 0.6471, 0.9429], ["F", "4e", 0.4056, 0.2151, 0.7841], ["F", "4e", 0.4922, 0.0296, 0.2531]], "relaxed_in": "r²SCAN+U (U = 1.7 eV on Mn and 2.5 eV on Fe)", "starting_structure": "a measured one from the Crystallography Open Database"}, "ground_state": {"method": "r²SCAN+U", "program": "dft", "energy_above_hull_meV_per_atom": 0, "band_gap_eV": 1.8, "magnetic_order": "ferrimagnetic"}, "notes_on_the_results": {"notes": ["With 2% less and more volume (steps of 0.02 in ln V), and the shape and atoms relaxed, in the same magnetic order, the pressure changes by +1.22 and −1.04 GPa, which is a bulk modulus of 56.5 GPa. Each 1% of volume changes a by 0.44%, b by 0.18% and c by 0.40%, and the angles too.", "The r²SCAN+U gap changes by −37 meV when squeezed and by +34 meV when stretched, so dE/d ln V is 1.77 eV and dE/dP is −31.3 meV per GPa.", "The least direct gap changes by −36 meV when squeezed and by +33 meV when stretched, so its dE/d ln V is 1.71 eV and its dE/dP is −30.2 meV per GPa.", "The integral of the spin density's size, which is 0.97 μB per atom, changes by −0.09% when squeezed and by +0.08% when stretched, so d ln m/d ln V is 0.04."]}, "run_times": {"this_property": ["r²SCAN+U relaxation in a fixed cell, 7 runs (40 atoms, 72 k-points, spin-polarised): from 64 s (2 steps) to 2.5 min (5 steps) on 16 vCPUs (AMD EPYC), summing to 13 min.", "r²SCAN+U single point with band energies, 3 runs (40 atoms, 72 k-points, bands at 29 k-points, spin-polarised): 64 s each on 16 vCPUs (AMD EPYC), summing to 3.2 min.", "Together these used 4.4 vCPU-hours."]}}